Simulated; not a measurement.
{"formula": "Mg2(SO3)(SO4)", "space_group": "P-1", "property": "orbital make-up of the electronic states", "method": {"name": "r²SCAN, with Löwdin's projections of the states", "program": "our DFT code", "known_error": "In our tests on 61 crystals, our DFT code and VASP agreed within 0.05 eV on a centre and 1 point on a share nine times in ten, but another choice of orbitals often changes a share by 10 to 60% of itself, and typically moves a centre by 0.1 eV, or by 0.3 for an early metal's d and 0.7 for a metal's p."}, "notes": ["Our DFT code projects the states on free atoms' orbitals, made orthogonal by Löwdin's method, and our own script averages over energy, so counts and shares are approximate.", "A shell's centre is the mean energy of the middle 80% of its filled states, over all its element's atoms, and its marks are the means around their 10% and 90% points. Its count includes its share of the bonds, so a formally empty shell has one too.", "What a shell has below the lowest energy that is counted, as in the 2s bands of N, O and F, is left out, so its count can be short.", "Energies are from the valence-band top, and states are counted down to −12 eV. A shell may have gaps between its marks, so its centre is a mean and needn't be a level. Weight in a distant band can pull a mark far out, and the centre too.", "The shares of the highest filled and the lowest empty state are means over any states that are degenerate with them. Those within 0.3 eV can differ, since a flatter band nearby can outweigh that state.", "The remaining notes are on the crystal's structure and ground state.", "The gap in r²SCAN is typically 20 to 30% too narrow, by our tests."], "caution": "Some of these results are doubtful; see the notes after them.", "values": {"filled_shells": {"S 3p": {"electrons_per_atom": 1.6, "centre_eV": -6.12, "lower_mark_eV": -8.0, "upper_mark_eV": -0.9}, "O 2p": {"electrons_per_atom": 5.0, "centre_eV": -3.93, "lower_mark_eV": -8.0, "upper_mark_eV": -1.4}}, "shares_within_0.3_eV_of_the_valence_band_top_percent": {"O 2p": 59, "S 3p": 20, "the rest": 21}, "shares_within_0.3_eV_of_the_conduction_band_bottom_percent": {"S 3p": 22, "O 2p": 12, "the rest": 65}, "shares_of_the_highest_filled_state_percent": {"O 2p": 62, "S 3p": 19, "the rest": 20}, "shares_of_the_lowest_empty_state_percent": {"S 3p": 6, "O 2p": 5, "the rest": 89}}, "structure": {"cell": {"a": 5.716, "b": 5.806, "c": 9.265, "alpha": 71.92, "beta": 75.38, "gamma": 85.49}, "sites": [["Mg", "2i", 0.0934, 0.225, 0.0274], ["Mg", "2i", 0.2569, 0.1414, 0.4999], ["S", "2i", 0.0055, 0.5496, 0.6894], ["S", "2i", 0.4729, 0.034, 0.8039], ["O", "2i", 0.036, 0.5242, 0.8509], ["O", "2i", 0.0678, 0.8051, 0.5897], ["O", "2i", 0.1693, 0.376, 0.6302], ["O", "2i", 0.2054, 0.9779, 0.902], ["O", "2i", 0.2446, 0.4818, 0.3096], ["O", "2i", 0.3783, 0.1673, 0.1156], ["O", "2i", 0.4742, 0.9777, 0.6498]], "relaxed_in": "r²SCAN", "starting_structure": "a calculated one from the Alexandria database"}, "ground_state": {"method": "r²SCAN", "program": "our DFT code", "energy_above_hull_meV_per_atom": 104, "magnetic_order": "none"}, "notes_on_the_results": {"notes": ["The rest of the states lies in shells that aren't named, such as most elements' outer s, or in no orbital, as between the atoms. At the conduction-band bottom it is so large that the named shells are a poor description. Most metals' empty p shells aren't projected on, so their neighbours' counts and shares take in part of that weight."]}, "run_times": {"this_property": ["Our DFT code, r²SCAN single point with density of states (22 atoms, 75 k-points, 700-point k-mesh for the density of states): 51 s on 16 vCPUs (AMD EPYC)."]}}